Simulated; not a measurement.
{"formula": "Ba2VO(PO4)2", "space_group": "C2/c", "property": "orbital make-up of the electronic states", "method": {"name": "r²SCAN+U (U = 1 eV on V), with Löwdin's projections of the states", "program": "our DFT code", "known_error": "In our tests on eleven compounds of Cr to Ni, VASP's U, which acts on other orbitals than our DFT code's, gave the d states 1 to 9 points more of the valence edge, in one made the lowest empty state another band's, and moved the d states' centre up by up to 0.4 eV and the anion's p down by up to 0.6 in the five where those were compared, while another choice of orbitals often changes a share by 10 to 60% of itself."}, "notes": ["Our DFT code projects the states on free atoms' orbitals, made orthogonal by Löwdin's method, and our own script averages over energy, so counts and shares are approximate.", "A shell's centre is the mean energy of the middle 80% of its filled states, over all its element's atoms, and its marks are the means around their 10% and 90% points. Its count includes its share of the bonds, so a formally empty shell has one too.", "What a shell has below the lowest energy that is counted, as in the 2s bands of N, O and F, is left out, so its count can be short.", "Energies are from the valence-band top, and states are counted down to −12 eV, or −17 for Ba 5p. A shell may have gaps between its marks, so its centre is a mean and needn't be a level. Weight in a distant band can pull a mark far out, and the centre too.", "The U lowers the filled states of the shell that it acts on and raises the empty ones, so these figures depend on its size.", "The shares of the highest filled and the lowest empty state are means over any states that are degenerate with them. Those within 0.3 eV can differ, since a flatter band nearby can outweigh that state.", "The rest of the states lies in shells that aren't named, such as most elements' outer s, or in no orbital, as between the atoms. Most metals' empty p shells aren't projected on, so their neighbours' counts and shares take in part of that weight.", "The empty d shell of Ba is projected on for the shares, and not for the counts.", "The d shell of Ba is wide enough to take in part of the neighbours' states, so its weight in the filled states can be too high.", "These states are calculated without spin–orbit coupling, which would split Ba 5p.", "The remaining notes are on the crystal's structure and ground state.", "A measured crystal that otherwise matches it is reported with a distortion to a lower symmetry, which the calculated one lacks.", "r²SCAN+U can choose the wrong magnetic order, or give one to a crystal that really has none.", "A U can give moments to a compound with one d electron that really has none, as it does the metal SrVO₃, and VO₂, whose ions really pair."], "caution": "The crystal's structure or ground state is in some doubt; see the notes after the results.", "values": {"filled_shells": {"Ba 5p": {"electrons_per_atom": 5.9, "centre_eV": -11.41, "lower_mark_eV": -11.5, "upper_mark_eV": -10.4}, "V 3d": {"electrons_per_atom": 3.0, "centre_eV": -3.4, "lower_mark_eV": -6.9, "upper_mark_eV": -0.1}, "P 3p": {"electrons_per_atom": 1.0, "centre_eV": -5.98, "lower_mark_eV": -7.2, "upper_mark_eV": -3.7}, "O 2p": {"electrons_per_atom": 5.1, "centre_eV": -3.73, "lower_mark_eV": -7.0, "upper_mark_eV": -1.7}}, "shares_within_0.3_eV_of_the_valence_band_top_percent": {"V 3d": 71, "O 2p": 25, "P 3p": 1, "Ba 5d": 1, "the rest": 2}, "shares_within_0.3_eV_of_the_conduction_band_bottom_percent": {"V 3d": 72, "O 2p": 23, "Ba 5d": 2, "P 3p": 1, "the rest": 3}, "shares_of_the_highest_filled_state_percent": {"V 3d": 67, "O 2p": 30, "Ba 5d": 1, "the rest": 2}, "shares_of_the_lowest_empty_state_percent": {"V 3d": 73, "O 2p": 22, "Ba 5d": 2, "the rest": 3}, "other_spins_edge_below_the_valence_band_top_eV": 1.33, "other_spins_edge_above_the_conduction_band_bottom_eV": 0.72, "top_and_bottom_have_opposite_spins": false}, "structure": {"cell": {"a": 17.633, "b": 5.483, "c": 9.453, "beta": 110.28}, "sites": [["Ba", "8f", 0.1628, 0.0183, 0.3271], ["V", "4e", 0, 0.5655, 0.25], ["P", "8f", 0.1306, 0.4688, 0.5743], ["O", "4e", 0, 0.8626, 0.25], ["O", "8f", 0.0556, 0.401, 0.4351], ["O", "8f", 0.1037, 0.4868, 0.7149], ["O", "8f", 0.1694, 0.29, 0.0582], ["O", "8f", 0.1909, 0.2572, 0.6016]], "relaxed_in": "r²SCAN+U (U = 1 eV on V)", "starting_structure": "a calculated one from the Materials Project"}, "ground_state": {"method": "r²SCAN+U", "program": "our DFT code", "energy_above_hull_meV_per_atom": 0, "magnetic_order": "ferromagnetic", "kind_of_order_is_decided_in_this_method": false}, "notes_on_the_results": {"notes": ["The highest energy at which Ba 5p holds most of the states is −11.22 eV, and the next band begins 2.20 eV above that.", "The remaining notes are on the crystal's structure and ground state.", "The magnetic order is undecided, since the lowest states are too close to rank with confidence.", "The electrons with a U may settle in several states, and this is the lowest that a search found in this cell."]}, "run_times": {"this_property": ["Our DFT code, r²SCAN+U single point with density of states, 2 runs (28 atoms, 75 k-points, 847-point k-mesh for the density of states, spin-polarised): 3.2 to 19 min each on 16 vCPUs (AMD EPYC).", "Of these, the runs added for the analysis of the shells (methods run: r²SCAN+U) used 5.2 vCPU-hours.", "Of these, the runs added for the analysis of the band edges (methods run: r²SCAN+U) used 51 vCPU-minutes.", "A calculation may also rest on runs that weren't added for it."]}}